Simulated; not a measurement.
{"formula": "Ba2LaMoO6", "space_group": "C2/m", "property": "effective masses", "method": {"name": "r²SCAN+U without spin–orbit coupling or phonons, as the bare bands' conductivity masses, averaged over each edge's carriers at 300 K", "program": "The DFT code and BoltzTraP2 26.3.1"}, "notes": ["A carrier's mass is the harmonic mean over directions.", "The distance to the next band is the least at one k-point, among the states within 0.1 eV of the edge.", "The masses are averaged over magnetic domains.", "The moments are held in their order, which a real crystal may have lost at 300 K. Another order, even of nearly the same energy, can halve or double a heavy mass.", "These masses can depend strongly on the U, and with the same U two codes differed by a quarter in one of our tests. Real carriers in such a crystal may hop as small polarons, which are left out.", "The remaining notes are on the crystal's structure and ground state.", "The gap in r²SCAN+U may be too narrow, but a U on Mo or W can also open a gap in a crystal that is really a metal.", "r²SCAN+U can choose the wrong magnetic order, or give one to a crystal that really has none.", "A U can give moments to a compound with one d electron that really has none, as it does the metal SrVO₃, and VO₂, whose ions really pair.", "With a U, an order of the d orbitals can distort a crystal far more than it really does."], "caution": "Some of these results are doubtful; see the notes after them.", "values": {"electron_mass_mₑ": 1.1, "electron_masses_by_direction_mₑ": {"at 2° from the normal to the bc plane": 0.77, "at 2° from c": 1.5, "along b": 1.5}, "electron_density_of_states_mass_mₑ": 2.0, "effective_density_of_conduction_states_at_300_K_per_cm3": 6.9e+19, "distance_to_the_next_conduction_band_of_its_spin_eV": 0.18, "hole_mass_mₑ": 5.8, "hole_masses_by_direction_mₑ": {"at 9° from [10−1]": 4.3, "along b": 4.5, "at 26° from [101]": 16}, "hole_density_of_states_mass_mₑ": 8.3, "effective_density_of_valence_states_at_300_K_per_cm3": 6e+20, "distance_to_the_next_valence_band_of_its_spin_eV": 1.6}, "structure": {"cell": {"a": 10.435, "b": 6.107, "c": 6.168, "beta": 125.54}, "sites": [["Ba", "4i", 0.2471, 0, 0.7376], ["La", "2a", 0, 0, 0], ["Mo", "2d", 0, 0.5, 0.5], ["O", "4i", 0.2807, 0, 0.2126], ["O", "8j", 0.0385, 0.2666, 0.3105]], "relaxed_in": "r²SCAN+U (U = 2.7 eV on Mo)", "starting_structure": "a guess, made by putting other elements into another crystal's structure, and relaxing or resizing it with learned potentials"}, "ground_state": {"method": "r²SCAN+U", "program": "dft", "energy_above_hull_meV_per_atom": 16, "magnetic_order": "antiferromagnetic"}, "notes_on_the_results": {"notes": ["The magnetic cell is twice as large as the crystal's primitive cell. That folds the bands, so the next band can be the same one, brought from another wavevector.", "The remaining notes are on the crystal's structure and ground state.", "The crystal's relaxation began in space group Fm-3m with 10 atoms in the primitive cell, and didn't keep that symmetry."], "on_the_method": {"known_error": "We have no test on magnets or on bands as narrow as its holes', whose masses depend strongly on the functional and the U, and whose real carriers often hop as small polarons."}}, "run_times": {"this_property": ["r²SCAN+U single point with band energies, 5 runs (20 atoms, 108 k-points, spin-polarised): from 46 s (bands at 85 k-points) to 91 s (bands at 262 k-points) on 16 vCPUs (Intel Xeon), summing to 6.5 min.", "BoltzTraP2, band interpolation and Boltzmann transport (20 atoms, 6 bands, 609 irreducible k-points): 6 s on 4 vCPUs (AMD EPYC).", "Together these used 1.7 vCPU-hours."]}}